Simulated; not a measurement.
{"title": "On amorphous SiO₂ with 4.1 F per nm², Si(CH₃)₄ hands one CH₃ to one Si atom, and leaves with one of the surface's halogen atoms", "sort": "barrier of a ligand exchange", "process": "A model of a step in thermal atomic layer etching. Materials and reagents are varied systematically, so this pair needn't be a known or workable etch.", "equation": "F* + Si(CH₃)₄ → CH₃* + SiF(CH₃)₃", "notation": "A star marks what is bound to the surface. Each gas is the one written molecule, though some would condense or form dimers, as those of Al and Ga do strongly.", "surface": "amorphous SiO₂ with 4.1 F per nm². The reacting atom is one of the top Si atoms, chosen for its bonds to F. It starts with 3 O and 1 F as neighbours, of which 1 F is terminal. Only paths that hand the ligand to that atom were searched.", "series": [{"series": "On fluorides and fluorinated surfaces, Si(CH₃)₄ hands one CH₃ to a metal atom, and leaves with one of the surface's halogen atoms", "what_changes": "the surface", "here": "amorphous SiO₂ with 4.1 F per nm²"}, {"series": "On amorphous SiO₂ with 4.1 F per nm², a reagent hands one CH₃ to one Si atom, and leaves with one of the surface's halogen atoms", "what_changes": "the reagent", "here": "Si(CH₃)₄"}, {"series": "On amorphous SiO₂ with 4.1 F per nm², Si(CH₃)₃L hands one L to one Si atom, and leaves with one of the surface's halogen atoms", "what_changes": "the ligand L", "here": "CH₃"}, {"series": "On amorphous SiO₂ with 4.1 F per nm², SiL₄ hands one L to one Si atom, and leaves with one of the surface's halogen atoms", "what_changes": "the ligand L", "here": "CH₃"}], "method": {"slab": "The slab was cut from a glass that the learned potential PET-MAD-S 1.6 quenched from the melt, and that r²SCAN+rVV10 relaxed to zero stress. Its lower part is held, and the cut bonds there are capped with H or OH. That potential chose which silanols to condense, and annealed the top, and r²SCAN+rVV10 then chose among several forms. F took the place of every silanol's OH, and one Si bears two. A search with that potential then led to a lower form of its top, which DFT confirmed and relaxed. For this record DFT relaxed all but the 43 held atoms of the slab's 95 (Si₂₉H₆O₅₄F₆), in a periodic cell of 12.05 by 12.04 Å at 91° (1.45 nm²) that is 27.5 Å high.", "dft": "Plane-wave PAW DFT, with a cutoff of 570 eV (around which the plane waves fade out), the Γ point alone, Gaussian smearing of 0.02 eV and a dipole correction. Each gas is one molecule in a box, at the same cutoff. Structures were converged on r²SCAN+rVV10's own forces, to 0.03 eV/Å unless a doubt says otherwise, by our optimiser, in which a learned potential only chooses the next point. Each energy is then a single point with a search for lower electronic states, magnetic ones included. The values in HSE06-D3(BJ), rev-vdW-DF2, RPBE and ωB97M-V are such single points on r²SCAN+rVV10's structures, and not those methods' own minima or saddles. RPBE has no dispersion term, so can put a state that dispersion binds, as it does a large adsorbed molecule, far too high.", "search": "Paths were searched with the potential PET-MAD (PET-MAD-S 1.6, learned from r²SCAN without spin), with D3(BJ) added. From 4 choices of reacting atoms it relaxed 224 poses with the bonds half made, tried to climb from 32 of them to saddles, and drove the bonds from 20 other starts, and found 33 paths, repeats included. 6 of the lowest paths were then tried in DFT. The record gives one that runs downhill from the gas if there is one, and otherwise the lowest, preferring those without side reactions. Each saddle has a negative curvature in DFT, and was followed down on both sides. A lower path, or another reaction altogether, may exist. Any barrier between the gas and the path's start wasn't searched for in DFT. Where a path's products lie above its saddle, it was ranked mostly by their energy in the potential. The potential also searched for deeper bound states, from about 30 starts in which the ligand had already passed. By the potential, none was deep enough for its rise to the products to exceed the path's largest.", "clusters": "A value “on a cluster” is the slab's in ωB97M-V, plus the named method's less ωB97M-V's on C4H15FO3Si2, which is cut from each structure around the reacting atoms, with H on its 3 cut bonds. A gas is its own cluster. Those runs are the DFT code's, all-electron and scalar-relativistic, with the functionals in x2c-TZVPPall with added diffuse functions, and with no counterpoise correction. CCSD(T) is on restricted Hartree–Fock orbitals, with a frozen core and frozen natural orbitals, in x2c-TZVPPall, and MP2 adds the step to x2c-QZVPPall with diffuse functions, without extrapolating. Whatever the cluster leaves out, such as most of a molecule's binding by dispersion, stays the hybrid's. As a test of the cut, the change from r²SCAN+rVV10 to ωB97M-V in the barrier differs by 0.00 eV between cluster and slab, or 0% of that value.", "zero_point_terms": "They are harmonic, from the vibrations of 13 atoms at and around the reacting bonds, with all the others held. None is given for a value whose free molecule isn't wholly among those atoms.", "warnings": "The optimiser's points go through the program's interface for dynamics, which can warn of a trajectory's energy whenever the search jumps to an unrelated structure. A real change of electronic state at a given structure shows against its single point, and is then listed as a doubt."}, "known_errors": ["This sort missed our check against the temperatures at which chlorosilanes begin to exchange Cl for F on fluoride powders, which tests only an order. Over 14 cases, the path's highest point over the free reagent in r²SCAN+rVV10 put 16 of 22 like pairs (73%) in the measured order, where the mark was 75% and chance gives 50%. No other reagent or sort of surface was tested. Si(CH₃)₄, which doesn't react, lay above SiCl₄ on 5 of the 5 fluorides that have both values, where the mark was 5 of 6. No single step's measured barrier was found.", "A search with twice the effort and another seed led DFT to a highest saddle or a product over 0.1 eV lower in 8 of 28 repeated cases (by up to 1.19 eV), and to another sort of outcome in 3. On bare oxides alone, it found a lower one in 4 of 7. A finer k-mesh changed 14 cases' energies by 0.003 eV on average (0.4% of their mean size), and by at most 0.01.", "Molecules and crystals passed our check of the changes between like cases, against measured or tabulated enthalpies, which include the vibrations that these energies lack. r²SCAN+rVV10's mean errors, with their shares of the enthalpies' mean size, were 0.17 eV (5%) for 19 sublimations of halides, 0.10 eV (9%) for 13 gaseous dimers and adducts, 0.31 eV (33%) for 9 gas reactions that each exchange two to four F for Cl (half of it from InF₃ alone) and 0.33 eV (35%) for 4 reactions that form gaseous acetylacetonates. In the first two groups its values mostly lie above the enthalpies. On r²SCAN+rVV10's structures the four shares were 4, 8, 50 and 52% in HSE06-D3(BJ); 11, 10, 39 and 46% in rev-vdW-DF2; 43, 42, 41 and 53% in RPBE; 4, 5, 35 and 24% in ωB97M-V.", "Energies are electronic ones, extrapolated to no smearing, with no zero-point, thermal or entropy terms and no spin–orbit coupling. They hold for this slab and coverage, and the slab's size wasn't varied for this case."], "reacting_bonds": {"site_and_mechanism": "Si goes to a terminal F of the same Si atom", "bonds_to_form": ["C97–Si75", "Si96–F90"], "bonds_to_break": ["Si96–C97"], "bonds_free_to_break_or_stay": ["F90–Si75"]}, "outcome": "One saddle was found on the path.", "values": [{"quantity": "barrier", "definition": "The energy of the saddle less that of the adsorbed complex. The path itself starts 0.28 eV above the latter, and no barrier between those two was calculated.", "eV": {"r²SCAN+rVV10": 2.6, "CCSD(T) on a cluster": 2.85, "HSE06-D3(BJ)": 2.69, "rev-vdW-DF2": 2.53, "RPBE": 2.57, "ωB97M-V": 2.61}, "agreement": "The slab's 4 methods with dispersion span 0.16 eV, or 6% of r²SCAN+rVV10's value.", "zero_point_term_to_add_eV": {"r²SCAN+rVV10": -0.02}}, {"quantity": "saddle's energy from the gas", "definition": "The energy of the saddle less that of the reactants apart. It's negative where the saddle lies below the gas's level.", "eV": {"r²SCAN+rVV10": 2.12, "CCSD(T) on a cluster": 2.34, "HSE06-D3(BJ)": 2.13, "rev-vdW-DF2": 2.12, "RPBE": 3.04, "ωB97M-V": 2.09}, "agreement": "The slab's 4 methods with dispersion agree on the sign, and span 0.04 eV, or 2% of r²SCAN+rVV10's value. RPBE, without dispersion, has the same sign as r²SCAN+rVV10."}, {"quantity": "reverse barrier", "definition": "The energy of the saddle less that of the path's end.", "eV": {"r²SCAN+rVV10": 2.65, "CCSD(T) on a cluster": 2.89, "HSE06-D3(BJ)": 2.64, "rev-vdW-DF2": 2.46, "RPBE": 1.63, "ωB97M-V": 2.73}, "agreement": "The slab's 4 methods with dispersion span 0.27 eV, or 10% of r²SCAN+rVV10's value.", "zero_point_term_to_add_eV": {"r²SCAN+rVV10": -0.04}}, {"quantity": "largest rise", "definition": "Each method's own largest rise from one state to a later one, between the reactants and the products, among the states that it calculated. In r²SCAN+rVV10 it's from the adsorbed complex to the saddle.", "eV": {"r²SCAN+rVV10": 2.6, "CCSD(T) on a cluster": 2.85, "HSE06-D3(BJ)": 2.69, "rev-vdW-DF2": 2.53, "RPBE": 3.04, "ωB97M-V": 2.61}, "agreement": "The slab's 4 methods with dispersion span 0.16 eV, or 6% of r²SCAN+rVV10's value.", "zero_point_term_to_add_eV": {"r²SCAN+rVV10": -0.02}}, {"quantity": "adsorption energy", "definition": "The energy of the adsorbed complex less that of the reactants apart. It's negative where the gas binds, before it reacts. Only places near the reacting sites were searched.", "eV": {"r²SCAN+rVV10": -0.48, "CCSD(T) on a cluster": -0.51, "HSE06-D3(BJ)": -0.57, "rev-vdW-DF2": -0.41, "RPBE": 0.47, "ωB97M-V": -0.52}, "agreement": "The slab's 4 methods with dispersion agree on the sign, and span 0.16 eV, or 33% of r²SCAN+rVV10's value. RPBE, without dispersion, has the opposite sign to r²SCAN+rVV10."}, {"quantity": "reaction energy", "definition": "The energy of the products apart less that of the reactants apart. It's negative where the step releases energy. The surface after was relaxed from this path's end, and may not be in its lowest form.", "eV": {"r²SCAN+rVV10": -0.22, "CCSD(T) on a cluster": -0.19, "HSE06-D3(BJ)": -0.23, "rev-vdW-DF2": -0.25, "RPBE": -0.23, "ωB97M-V": -0.25}, "agreement": "The slab's 4 methods with dispersion agree on the sign, and span 0.03 eV, or 14% of r²SCAN+rVV10's value. RPBE, without dispersion, has the same sign as r²SCAN+rVV10."}, {"quantity": "reaction energy before anything leaves", "definition": "The energy of the path's end less that of the reactants apart.", "eV": {"r²SCAN+rVV10": -0.53, "CCSD(T) on a cluster": -0.55, "HSE06-D3(BJ)": -0.51, "rev-vdW-DF2": -0.34, "RPBE": 1.4, "ωB97M-V": -0.64}, "agreement": "The slab's 4 methods with dispersion agree on the sign, and span 0.30 eV, or 57% of r²SCAN+rVV10's value. RPBE, without dispersion, has the opposite sign to r²SCAN+rVV10."}, {"quantity": "desorption energy of what leaves", "definition": "The energy of the products apart less that of the path's end. It includes the surface's relaxation afterwards, and no barrier to it was searched for.", "eV": {"r²SCAN+rVV10": 0.31, "CCSD(T) on a cluster": 0.36, "HSE06-D3(BJ)": 0.28, "rev-vdW-DF2": 0.08, "RPBE": -1.63, "ωB97M-V": 0.39}, "agreement": "The slab's 4 methods with dispersion agree on the sign, and span 0.31 eV, or 100% of r²SCAN+rVV10's value. RPBE, without dispersion, has the opposite sign to r²SCAN+rVV10."}], "rate_constants": {"about": "log₁₀ of rates in s⁻¹ over one saddle at one site, by harmonic transition-state theory. Each takes its method's energies, and r²SCAN+rVV10's quantum vibrations of the atoms that the zero-point terms cover, with those under 50 cm⁻¹ raised to that. The spread is that of the methods with dispersion. It isn't the whole error, since tunnelling, other paths, anharmonic motion and the other atoms' entropy are left out. None is given where a barrier is too low for the theory, or from a molecule that the method binds by under 3kT. They haven't been checked against measurements, and aren't rates of growth or etching.", "tables": [{"of": "From the adsorbed complex over the saddle. The molecule can desorb instead, so this doesn't rank gases by how readily they react.", "rates": [{"celsius": 150, "log10_per_second": {"r²SCAN+rVV10": -18.6, "CCSD(T) on a cluster": -21.6, "HSE06-D3(BJ)": -19.7, "rev-vdW-DF2": -17.7, "RPBE": null, "ωB97M-V": -18.7}, "spread_in_decades": 3.9}, {"celsius": 250, "log10_per_second": {"r²SCAN+rVV10": -12.7, "CCSD(T) on a cluster": -15.1, "HSE06-D3(BJ)": -13.6, "rev-vdW-DF2": -12.0, "RPBE": null, "ωB97M-V": -12.8}, "spread_in_decades": 3.1}, {"celsius": 350, "log10_per_second": {"r²SCAN+rVV10": -8.7, "CCSD(T) on a cluster": -10.8, "HSE06-D3(BJ)": -9.5, "rev-vdW-DF2": -8.2, "RPBE": null, "ωB97M-V": -8.8}, "spread_in_decades": 2.6}]}, {"of": "Backwards from the path's end over the saddle. The molecule can desorb instead, so this doesn't rank gases by how readily they react.", "rates": [{"celsius": 150, "log10_per_second": {"r²SCAN+rVV10": -18.9, "CCSD(T) on a cluster": -21.7, "HSE06-D3(BJ)": -18.7, "rev-vdW-DF2": null, "RPBE": null, "ωB97M-V": -19.9}}, {"celsius": 250, "log10_per_second": {"r²SCAN+rVV10": -12.9, "CCSD(T) on a cluster": -15.2, "HSE06-D3(BJ)": -12.8, "rev-vdW-DF2": null, "RPBE": null, "ωB97M-V": -13.7}}, {"celsius": 350, "log10_per_second": {"r²SCAN+rVV10": -8.9, "CCSD(T) on a cluster": -10.8, "HSE06-D3(BJ)": -8.8, "rev-vdW-DF2": null, "RPBE": null, "ωB97M-V": -9.5}}]}]}, "states": {"about": "All of these are r²SCAN+rVV10's, unless a key names another method. An atom's number is its place in the cell, and a bonded neighbour is any atom within about 1.3 times the sum of the covalent radii, which at a saddle can be a mere contact. Energies count from the surface before the step, with any arriving gas far away. An imaginary wavenumber is from DFT's curvature along a direction that the optimiser's model gave, so its size is a lower limit. Stiff vibrations are the harmonic ones above 1300 cm⁻¹, of the atoms around the reacting bonds alone. A slab's gap and edges are those of the whole thin slab at its k-points, surface states and underside included, so they aren't the material's own. Where a molecule has no bound empty level, its LUMO is a state of its box. The dipole is the whole cell's, and is positive where its positive end is on top.", "in_order": [{"state": "the surface before the step", "is": "a minimum", "lengths_Å": {"F90–Si75": 1.56}, "bonded_neighbours_Å": {"Si75": "F90 1.56, O89 1.61, O80 1.61, O73 1.61", "F90": "Si75 1.56"}, "bader_charges_e": {"Si75": 3.37, "F90": -0.85}, "gap_eV": {"r²SCAN+rVV10": 6.57, "HSE06-D3(BJ)": 7.71}, "band_edges_from_the_vacuum_eV": {"r²SCAN+rVV10": {"highest_filled": -9.01, "lowest_empty": -2.44}, "HSE06-D3(BJ)": {"highest_filled": -9.99, "lowest_empty": -2.28}}, "dipole_e_Å": -1.03}, {"state": "the arriving gas", "is": "a molecule of SiC₄H₁₂", "lengths_Å": {"Si96–C97": 1.87}, "stiff_vibrations_per_cm": [1454, 1456, 3019, 3096, 3097], "bonded_neighbours_Å": {"Si96": "C105 1.87, C109 1.87, C97 1.87, C101 1.87", "C97": "H98 1.09, H100 1.09, H99 1.09, Si96 1.87"}, "bader_charges_e": {"Si96": 2.94, "C97": -0.72}, "homo_lumo_gap_eV": {"r²SCAN+rVV10": 7.08, "HSE06-D3(BJ)": 7.36}}, {"state": "the adsorbed complex", "is": "a minimum off the path, the lowest that was found with the gas whole, which may lie at another site", "energy_eV": -0.48, "lengths_Å": {"Si96–C97": 1.88, "H107–Si74": 2.98, "H107–F94": 2.46}, "stiff_vibrations_per_cm": [1446, 1453, 3019, 3092, 3098], "bonded_neighbours_Å": {"Si74": "F94 1.57, O77 1.61, O78 1.63, O63 1.63", "F94": "Si74 1.57", "Si96": "C109 1.87, C101 1.87, C105 1.88, C97 1.88", "C97": "H99 1.09, H98 1.09, H100 1.09, Si96 1.88", "H107": "C105 1.09"}, "bader_charges_e": {"Si74": 3.37, "F94": -0.86, "Si96": 2.94, "C97": -0.72, "H107": 0.0, "sum over the atoms from the gas": 0.03}, "gap_eV": {"r²SCAN+rVV10": 5.06, "HSE06-D3(BJ)": 5.85}, "dipole_e_Å": -0.96}, {"state": "the path's start", "is": "a minimum", "energy_eV": -0.2, "lengths_Å": {"C97–Si75": 4.45, "Si96–F90": 3.7, "Si96–C97": 1.87, "F90–Si75": 1.57}}, {"state": "the saddle", "is": "a saddle", "energy_eV": 2.12, "lengths_Å": {"C97–Si75": 1.99, "Si96–F90": 2.19, "Si96–C97": 2.25, "F90–Si75": 1.75}, "angles_deg": {"Si96–C97–Si75": 90, "F90–Si75–C97": 83, "C97–Si96–F90": 68, "Si75–F90–Si96": 99}, "imaginary_wavenumber_per_cm": 183, "stiff_vibrations_per_cm": [1304, 1418, 1454, 2963, 3002, 3181], "bonded_neighbours_Å": {"Si75": "O89 1.65, O73 1.65, O80 1.70, F90 1.75, C97 1.99", "F90": "Si75 1.75, Si96 2.19", "Si96": "C105 1.85, C109 1.85, C101 1.88, C97 2.25, F90 2.19", "C97": "H99 1.08, H100 1.10, H98 1.10, Si75 1.99, Si96 2.25"}, "bader_charges_e": {"Si75": 3.31, "F90": -0.89, "Si96": 2.9, "C97": -0.86}, "gap_eV": {"r²SCAN+rVV10": 6.12, "HSE06-D3(BJ)": 6.97}, "dipole_e_Å": -0.15}, {"state": "the path's end", "is": "a minimum", "energy_eV": -0.53, "lengths_Å": {"C97–Si75": 1.83, "Si96–F90": 1.63, "Si96–C97": 3.86, "F90–Si75": 2.78}, "stiff_vibrations_per_cm": [1449, 1456, 3045, 3118, 3149], "bonded_neighbours_Å": {"Si75": "O73 1.64, O89 1.64, O80 1.64, C97 1.83", "F90": "Si96 1.63", "Si96": "F90 1.63, C109 1.85, C105 1.85, C101 1.86", "C97": "H100 1.09, H99 1.09, H98 1.09, Si75 1.83"}, "bader_charges_e": {"Si75": 3.26, "F90": -0.9, "Si96": 3.04, "C97": -0.79}, "gap_eV": {"r²SCAN+rVV10": 5.84, "HSE06-D3(BJ)": 6.65}, "dipole_e_Å": -0.65}, {"state": "the surface after the step", "is": "a minimum", "lengths_Å": {"C97–Si75": 1.83}, "stiff_vibrations_per_cm": [1448, 1450, 3039, 3122, 3125], "bonded_neighbours_Å": {"Si75": "O89 1.63, O80 1.63, O73 1.64, C97 1.83", "C97": "H99 1.09, H98 1.09, H100 1.09, Si75 1.83"}, "bader_charges_e": {"Si75": 3.26, "C97": -0.8}, "gap_eV": {"r²SCAN+rVV10": 6.57, "HSE06-D3(BJ)": 7.7}, "band_edges_from_the_vacuum_eV": {"r²SCAN+rVV10": {"highest_filled": -8.58, "lowest_empty": -2.01}, "HSE06-D3(BJ)": {"highest_filled": -9.54, "lowest_empty": -1.85}}, "dipole_e_Å": -0.68}, {"state": "the leaving gas", "is": "a molecule of SiC₃H₉F", "lengths_Å": {"Si96–F90": 1.61}, "bonded_neighbours_Å": {"F90": "Si96 1.61", "Si96": "F90 1.61, C109 1.86, C101 1.86, C105 1.86"}, "bader_charges_e": {"F90": -0.88, "Si96": 3.06}, "homo_lumo_gap_eV": {"r²SCAN+rVV10": 7.31, "HSE06-D3(BJ)": 7.63}}]}, "structures": {"about": "Positions in Å of the reacting groups and the atoms that hold them, with the vacuum along +z. The minima and saddles are r²SCAN+rVV10's. The slab is periodic in its plane, so two bonded atoms may be printed a cell apart.", "the path's start": "O73 2.72 8.67 15.08; Si75 1.75 7.46 15.51; O80 0.31 8.03 15.96; O89 1.55 6.40 14.32; F90 2.39 6.71 16.73; Si96 0.41 4.50 18.95; C97 0.27 6.27 19.54; H98 0.86 6.95 18.92; H99 -0.77 6.62 19.51; H100 0.62 6.37 20.57; C101 -0.62 3.39 20.05; H102 -0.29 3.44 21.09; H103 -1.68 3.68 20.03; H104 -0.56 2.35 19.73; C105 2.19 3.95 18.99; H106 2.82 4.58 18.36; H107 2.60 3.99 20.01; H108 2.30 2.92 18.64; C109 -0.25 4.38 17.19; H110 -1.26 4.78 17.12; H111 0.38 4.93 16.49; H112 -0.28 3.34 16.85", "the saddle": "O73 2.72 8.68 15.13; Si75 1.92 7.29 15.54; O80 0.44 8.00 15.95; O89 1.29 6.40 14.30; F90 3.41 6.37 15.39; Si96 3.02 4.86 16.93; C97 2.11 6.84 17.47; H98 2.25 7.94 17.52; H99 1.20 6.63 18.02; H100 2.99 6.58 18.06; C101 2.20 4.14 18.46; H102 2.48 4.65 19.39; H103 1.11 4.13 18.39; H104 2.53 3.10 18.54; C105 4.85 4.91 17.22; H106 5.40 5.07 16.29; H107 5.13 5.70 17.92; H108 5.16 3.96 17.65; C109 2.40 3.80 15.54; H110 1.32 3.87 15.41; H111 2.89 4.00 14.59; H112 2.62 2.76 15.85", "the path's end": "O73 2.61 8.70 15.05; Si75 1.67 7.47 15.58; O80 0.23 8.13 16.00; O89 1.31 6.44 14.36; F90 3.99 6.37 14.52; Si96 4.84 4.98 14.69; C97 2.35 6.69 17.09; H98 2.15 7.36 17.93; H99 1.87 5.73 17.29; H100 3.42 6.54 17.03; C101 3.90 3.88 15.85; H102 3.97 4.18 16.89; H103 2.84 3.87 15.57; H104 4.27 2.85 15.78; C105 6.47 5.57 15.32; H106 6.76 6.49 14.80; H107 6.38 5.83 16.38; H108 7.28 4.85 15.22; C109 4.73 4.27 12.98; H110 3.76 4.58 12.58; H111 5.49 4.64 12.29; H112 4.74 3.18 12.98"}, "notes_on_the_results": {"doubts": ["This is one patch of 1.5 nm² of one glass, whose sites differ from each other and from other patches'. It has strained small rings, and hollows about 5 Å deep. Its highest filled level lies at its back."]}, "run_times": ["search for a molecule's low forms with the learned potential OrbMol-v2, 2 runs (14 to 17 atoms): 22 to 34 s each on 8 vCPUs (AMD EPYC).", "search for the step's paths with the learned potential PET-MAD and D3(BJ) (112 atoms): 3,015 s on 16 vCPUs (Intel Xeon).", "r²SCAN+rVV10 relaxation, with the learned potential PET-MAD choosing the steps, 7 runs (95 to 112 atoms): 49 to 125 s each on 16 vCPUs (AMD EPYC, Intel Xeon).", "r²SCAN+rVV10 single point, with a search for lower electronic states, 10 runs (95 to 112 atoms): 53 to 129 s each on 16 vCPUs (AMD EPYC, Intel Xeon).", "r²SCAN+rVV10 relaxation of a molecule in the DFT code, with the learned potential PET-MAD choosing the steps, 3 runs (14 to 17 atoms): 24 to 93 s each on 8 vCPUs (AMD EPYC, Intel Xeon).", "r²SCAN+rVV10 single point of a molecule in the DFT code, with a search for lower electronic states, 5 runs (14 to 17 atoms): 28 to 106 s each on 8 vCPUs (AMD EPYC, Intel Xeon).", "r²SCAN+rVV10 search for saddles and their ends in the DFT code, with the learned potential PET-MAD choosing the steps (112 atoms): 5,109 s on 16 vCPUs (AMD EPYC).", "rev-vdW-DF2 single point of a molecule in the DFT code, with a search for lower electronic states, 4 runs (14 to 17 atoms): 20 to 69 s each on 8 vCPUs (AMD EPYC, Intel Xeon).", "RPBE single point of a molecule in the DFT code, with a search for lower electronic states, 4 runs (14 to 17 atoms): 11 to 46 s each on 8 vCPUs (AMD EPYC, Intel Xeon).", "HSE06-D3(BJ) single point of a molecule in the DFT code, with a search for lower electronic states, 3 runs (14 to 17 atoms): 30 to 102 s each on 8 vCPUs (AMD EPYC, Intel Xeon).", "ωB97M-V single point of a molecule in the DFT code, with a search for lower electronic states, 2 runs (14 to 17 atoms): 81 to 270 s each on 8 vCPUs (AMD EPYC, Intel Xeon).", "rev-vdW-DF2 single point, with a search for lower electronic states, 3 runs (95 to 98 atoms): 32 to 59 s each on 16 vCPUs (AMD EPYC).", "RPBE single point, with a search for lower electronic states, 3 runs (95 to 98 atoms): 28 to 36 s each on 16 vCPUs (AMD EPYC).", "HSE06-D3(BJ) single point, with a search for lower electronic states, 3 runs (95 to 98 atoms): 12 to 13 s each on one H200.", "ωB97M-V single point, with a search for lower electronic states, 3 runs (95 to 98 atoms): 22 to 24 s each on one H200.", "rev-vdW-DF2 single points on 4 structures in the DFT code, with a search for lower electronic states (112 atoms): 450 s on 16 vCPUs (Intel Xeon).", "RPBE single points on 4 structures in the DFT code, with a search for lower electronic states (112 atoms): 424 s on 16 vCPUs (Intel Xeon).", "HSE06-D3(BJ) single points on 4 structures in the DFT code, with a search for lower electronic states (112 atoms): 936 s on 16 vCPUs (Intel Xeon).", "ωB97M-V single points on 4 structures in the DFT code, with a search for lower electronic states (112 atoms): 4,076 s on 16 vCPUs (Intel Xeon).", "r²SCAN+rVV10 force constants by finite differences in the DFT code, 5 runs (95 to 112 atoms): 213 to 1,279 s each on 16 vCPUs (AMD EPYC, Intel Xeon).", "r²SCAN+rVV10 force constants by finite differences in the DFT code, 2 runs (14 to 17 atoms): 214 to 458 s each on 8 vCPUs (AMD EPYC, Intel Xeon).", "search for bound states with the learned potential PET-MAD and D3(BJ) (112 atoms): 396 s on 16 vCPUs (AMD EPYC).", "search for low forms with the learned potential PET-MAD and D3(BJ) (98 atoms): 1,022 s on 16 vCPUs (AMD EPYC).", "r²SCAN+rVV10 relaxation of a molecule in the DFT code, with the learned potential OrbMol-v2 choosing the steps, 2 runs (14 to 17 atoms): 19 to 21 s each on 16 vCPUs (AMD EPYC).", "HSE06-D3(BJ) single point of a molecule in the DFT code, with a search for lower electronic states (17 atoms): 10 s on one H200.", "ωB97M-V single point of a molecule in the DFT code, with a search for lower electronic states, 2 runs (14 to 17 atoms): 18 s each on one H200.", "a run of the DFT code that needed more memory (14 atoms): 55 s on 8 vCPUs (AMD EPYC).", "single points of a molecule or a capped cluster in HSE06-D3(BJ), ωB97M-V, r²SCAN+rVV10, in a triple-zeta basis, in the DFT code, 7 runs (8 to 25 atoms): 5 to 53 s each on 8 vCPUs (AMD EPYC, Intel Xeon).", "CCSD(T) of a molecule or a capped cluster in a triple-zeta basis, with MP2 in a quadruple-zeta one, in the DFT code, 4 runs (8 to 17 atoms): 15 to 150 s each on 8 vCPUs (AMD EPYC, Intel Xeon).", "CCSD(T) of a molecule or a capped cluster in a triple-zeta basis, with MP2 in a quadruple-zeta one, in the DFT code, 3 runs (25 atoms): 59 to 207 s each on 32 vCPUs (Intel Xeon)."]}